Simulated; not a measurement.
{"formula": "Na2La2Ti3O10", "space_group": "I4/mmm", "property": "relaxed structure and formation energy", "method": {"name": "r²SCAN", "program": "dft", "known_error": "On oxides and halides in our tests, it missed measured formation enthalpies by 0.07 eV per atom and volumes by 1% on average. Its competing phases and elements may have used any of our builds. Put on one zero, their energies agreed within 0.13 meV per atom in nine of ten, but about one magnetic run in fifty ended in another state."}, "notes": ["The hull is built from a list of measured and predicted phases of these elements, in the same method. Most of those were relaxed by a learned potential and then loosely by DFT, which in a few left the potential's cell as it was.", "In our tests the cohesive energies of 22 transition metals missed by 0.4 eV per atom on average, and a compound carries its elements' errors in proportion.", "A label such as Ti1 counts that element's sites, in the structure's order.", "The formation energy is relative to bcc Na, double hcp La, ω-Ti (lower in r²SCAN than its usual form) and O₂ molecules.", "Our list of phases has no other structure of this formula, so none was compared.", "The gap in r²SCAN is typically 20 to 30% too narrow, by our tests."], "caution": "Some of these results are doubtful; see the notes after them.", "values": {"formation_energy_eV_per_atom": -3.292, "energy_above_hull_meV_per_atom": 6, "cohesive_energy_eV_per_atom": 6.38, "band_gap_eV": 2.59, "gap_is_direct": false, "least_direct_gap_eV": 2.72, "density_g_per_cm3": 4.94, "volume_Å3_per_atom": 12.42, "magnetic_order": "none", "dimensions_of_bonding": 3, "is_polar": false, "nearest_neighbours_Å": {"Ti–O": 1.73, "Na–O": 2.27, "La–O": 2.55}, "neighbours": {"Na": "9 O (1 at 2.27, 4 at 2.72 and 4 at 2.93 Å)", "La": "12 O (4 at 2.55, 4 at 2.73 and 4 at 2.89 Å) [LaO₁₂ cuboctahedron]", "Ti1": "6 O (4 at 1.92 and 2 at 1.93 Å) [TiO₆ octahedron]", "Ti2": "6 O (1 at 1.73, 4 at 1.97 and 1 at 2.32 Å) [TiO₆ octahedron, uneven bonds, angles 78 to 102°]", "O1": "2 Ti at 1.92 Å (180° apart) and 4 La at 2.89 Å", "O2": "2 Ti at 1.93 and 2.32 Å (180° apart) and 4 La at 2.73 Å", "O3": "1 Ti at 1.73 Å and 5 Na (1 at 2.27 and 4 at 2.72 Å)", "O4": "2 Ti at 1.97 Å (156° apart), 2 La at 2.55 Å and 2 Na at 2.93 Å"}, "shortest_distances_of_other_pairs_Å": {"Na–Ti": 3.26, "La–Ti": 3.43, "Na–Na": 3.5, "La–La": 3.84, "Ti–Ti": 3.84, "Na–La": 3.89}, "lowest_mixture_of_other_formulas": [{"formula": "NaLaTi2O6", "space_group": "Pmc2_1", "share_of_atoms": 0.588, "formation_energy_eV_per_atom": -3.337, "structure_is_from": "our own calculations"}, {"formula": "La2TiO5", "space_group": "Pnma", "share_of_atoms": 0.235, "formation_energy_eV_per_atom": -3.678, "structure_is_from": "the Materials Project"}, {"formula": "Na2TiO3", "space_group": "C2/c", "share_of_atoms": 0.176, "formation_energy_eV_per_atom": -2.663, "structure_is_from": "Alexandria"}], "energy_above_that_mixture_meV_per_atom": 6}, "measured": ["Measured at an unlisted temperature: a = 3.835 Å and c = 28.574 Å (Toda et al., Journal of the Ceramic Society of Japan 102, 737, 1994; COD 1544433). The relaxed volume is 0.5% larger. In the measured cell, the relaxed fractional coordinates put every atom within 0.09 Å of its measured place.", "Measured: band gap 3.5 eV (powder).", "Measured: volume 12.36 Å³/atom (diffraction)."], "structure": {"cell": {"a": 3.843, "c": 28.59}, "sites": [["Na", "4e", 0, 0, 0.2886], ["La", "4e", 0, 0, 0.4246], ["Ti", "2a", 0, 0, 0], ["Ti", "4e", 0, 0, 0.1485], ["O", "4c", 0, 0.5, 0], ["O", "4e", 0, 0, 0.0674], ["O", "4e", 0, 0, 0.2092], ["O", "8g", 0, 0.5, 0.134]], "relaxed_in": "r²SCAN", "before_relaxation": {"source": "a measured one from the Crystallography Open Database", "space_group": "I4/mmm", "cell": {"a": 3.835, "c": 28.574}, "sites": [["Na", "4e", 0, 0, 0.2895], ["La", "4e", 0, 0, 0.4246], ["Ti", "2a", 0, 0, 0], ["Ti", "4e", 0, 0, 0.1491], ["O", "4c", 0, 0.5, 0], ["O", "4e", 0, 0, 0.065], ["O", "4e", 0, 0, 0.21], ["O", "8g", 0, 0.5, 0.137]]}}, "notes_on_the_results": {"notes": ["A learned potential took the relaxation's first steps, and DFT finished it. Its relaxation looked for no distortion of lower symmetry, except any that an order of spins or orbitals brings. A separate calculation of its harmonic phonons, in the same method, gave an imaginary mode. That may mean that the crystal would distort at 0 K. These values are for the structure as given.", "Through its 9 O, Na shares faces with 4 Na, 1 La and 4 Ti, edges with 4 Na, and corners with 4 Na, 4 La and 1 Ti. Through its 12 O, La shares faces with 1 Na, 5 La and 8 Ti, and corners with 4 Na and 8 La. Through its 6 O, Ti1 shares faces with 8 La, and corners with 6 Ti (Ti–O–Ti 180°). Through its 6 O, Ti2 shares faces with 4 Na and 4 La, and corners with 1 Na and 5 Ti (Ti–O–Ti 156 to 180°).", "The relaxed crystal is itself among the listed phases, one from the Materials Project, and the Materials Project or the COD lists a sample in its space group.", "No moments survive from a start with parallel spins.", "The band gap is indirect, from the zone-boundary point k = (0.5, 0.5, 0) to Γ. The least direct gap lies at Γ. Here k is in the reciprocal axes of the conventional cell."]}, "run_times": {"relaxation_and_ground_state": ["r²SCAN single point, 2 runs (17 atoms): 13 s (49 k-points, spin-polarised) and 14 s (200 k-points) on 4 vCPUs (AMD EPYC).", "r²SCAN relaxation (17 atoms, 49 k-points, 6 steps): 15 s on 4 vCPUs (AMD EPYC).", "r²SCAN single point with band energies, 2 runs (17 atoms, 49 k-points): 7 s (bands at 11 k-points) and 11 s (bands at 44 k-points) on 4 vCPUs (AMD EPYC).", "Together these used 4.0 vCPU-minutes."]}}